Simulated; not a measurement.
{"formula": "ScMo2", "space_group": "P6_3/mmc", "property": "electric field gradients and quadrupole couplings", "method": {"name": "r²SCAN", "program": "dft", "known_error": "In our tests on 74 crystals, 83 quadrupole couplings of various elements lay typically 10% from the measured ones, and within 25% four times in five, though small ones can be far off."}, "notes": ["The gradients are for atoms at rest. Vzz is the tensor's principal value of largest size. A coupling is the size of eQVzz/h, for the isotope's tabulated quadrupole moment Q (Stone, IAEA, INDC(NDS)-0833, 2021). A site's number counts its element's sites in the structure's order."], "caution": "Some of these results are doubtful; see the notes after them.", "structure": {"cell": {"a": 5.397, "c": 8.605}, "sites": [["Sc", "4f", "1/3", "2/3", 0.0619], ["Mo", "2a", 0, 0, 0], ["Mo", "6h", 0.829, 0.658, 0.25]], "relaxed_in": "r²SCAN", "starting_structure": "a calculated one from the Open Quantum Materials Database"}, "values": {"sites": {"Sc": {"Vzz_1e21_V_per_m2": 0.34, "asymmetry": 0.0, "Vzz_axis": "along c (towards a neighbouring Sc)", "isotope": "45Sc", "quadrupole_coupling_size_MHz": 1.79, "highest_NQR_line_MHz": 0.383}, "Mo1": {"Vzz_1e21_V_per_m2": null}, "Mo2": {"Vzz_1e21_V_per_m2": 1.89, "asymmetry": 0.32, "isotope": "95Mo", "quadrupole_coupling_size_MHz": 1.01, "highest_NQR_line_MHz": 0.296}}}, "ground_state": {"method": "r²SCAN", "program": "dft", "energy_above_hull_meV_per_atom": 37, "magnetic_order": "none"}, "notes_on_the_results": {"notes": ["In 10²¹ V/m², Vzz comes out as −0.13 (asymmetry 0.00) at Mo1. That isn't given as a value, since it changes much with the k-points.", "At Mo2, a coarser mesh of k-points may change the gradient by up to a quarter, or by 0.04 × 10²¹ V/m² where it is small.", "The remaining notes are on the crystal's structure and ground state.", "Another structure of this formula, one from OQMD in space group Fd-3m, lies 15 meV per atom below the crystal."]}, "run_times": {"this_property": ["r²SCAN single point with electric field gradients (12 atoms, 1,152 k-points): 8 s on 16 vCPUs (AMD EPYC).", "r²SCAN single point with electric field gradients (12 atoms, 486 k-points): 14 s on 4 vCPUs (AMD EPYC).", "Together these used 3.1 vCPU-minutes."]}}